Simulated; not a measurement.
{"formula": "LiGdYbS3", "space_group": "C2/m", "property": "electric field gradients and quadrupole couplings", "method": {"name": "r²SCAN", "program": "dft", "known_error": "In our tests on 74 crystals, none a known magnet or with a U, 83 quadrupole couplings lay typically 10% from the measured ones, but small ones can be far off, and in four salts with nearly degenerate d orbitals Fe's Mössbauer splittings were mostly 1.6 to 3 times too large."}, "notes": ["The gradients are for atoms at rest. Vzz is the tensor's principal value of largest size. A coupling is the size of eQVzz/h, for the isotope's tabulated quadrupole moment Q (Stone, IAEA, INDC(NDS)-0833, 2021). A site's number counts its element's sites in the structure's order.", "Spin–orbit coupling is left out, which can move the gradients at and beside Gd and Yb. In our tests it moved some heavy elements' by next to nothing, and Bi's in Bi₂Se₃ by over half.", "The gradient at Gd is less sure than the known error says: in our tests on three metals, Gd's was 0.4 to 1.6 times the measured one.", "The remaining notes are on the crystal's structure and ground state.", "r²SCAN binds trivalent Yb too weakly, by about 0.6 eV for each Yb atom beyond its usual error, and divalent YbCl₂ by 0.4, in our tests against measurement.", "r²SCAN can choose the wrong magnetic order in a metal."], "caution": "Some of these results are doubtful; see the notes after them.", "values": {"sites": {"Li": {"Vzz_1e21_V_per_m2": -0.13, "asymmetry": 0.55, "Vzz_axis": "along c (towards a neighbouring S)", "isotope": "7Li", "quadrupole_coupling_size_MHz": 0.128, "highest_NQR_line_MHz": 0.067}, "Gd": {"Vzz_1e21_V_per_m2": -1.34, "asymmetry": 0.71, "isotope": "155Gd", "quadrupole_coupling_size_MHz": 41.1, "highest_NQR_line_MHz": 22.2}, "Yb": {"Vzz_1e21_V_per_m2": null}, "S1": {"Vzz_1e21_V_per_m2": 1.58, "asymmetry": 0.87, "isotope": "33S", "quadrupole_coupling_size_MHz": 2.65, "highest_NQR_line_MHz": 1.48}, "S2": {"Vzz_1e21_V_per_m2": 1.22, "asymmetry": 0.68, "isotope": "33S", "quadrupole_coupling_size_MHz": 2.04, "highest_NQR_line_MHz": 1.1}, "S3": {"Vzz_1e21_V_per_m2": -1.19, "asymmetry": 0.34, "isotope": "33S", "quadrupole_coupling_size_MHz": 1.99, "highest_NQR_line_MHz": 1.01}, "S4": {"Vzz_1e21_V_per_m2": 0.7, "asymmetry": 0.48, "isotope": "33S", "quadrupole_coupling_size_MHz": 1.18, "highest_NQR_line_MHz": 0.614}}}, "structure": {"cell": {"a": 16.822, "b": 3.837, "c": 8.022, "beta": 104.11}, "sites": [["Li", "4i", -0.0032, 0, 0.6978], ["Gd", "4i", 0.3334, 0, 0.4038], ["Yb", "4i", 0.3673, 0, 0.9332], ["S", "2a", 0, 0, 0], ["S", "2d", 0, 0.5, 0.5], ["S", "4i", 0.1651, 0, 0.344], ["S", "4i", 0.177, 0, 0.8406]], "relaxed_in": "r²SCAN", "starting_structure": "a calculated one from the Open Quantum Materials Database"}, "ground_state": {"method": "r²SCAN", "program": "dft", "energy_above_hull_meV_per_atom": 41, "magnetic_order": "antiferromagnetic", "kind_of_order_is_decided_in_this_method": false}, "notes_on_the_results": {"notes": ["In 10²¹ V/m², Vzz comes out as −5.13 (asymmetry 0.90) at Yb. That isn't given as a value, since the f shell may be partly filled, and this calculation can't be relied on for which of its orbitals are filled.", "At Gd, S1, S2, S3 and S4, a coarser mesh of k-points may change the gradient by up to a quarter, or by 0.04 × 10²¹ V/m² where it is small.", "The gradients are those of the magnetic state, whose order, uneven filling of the orbitals or slight distortion can give a site a gradient or an asymmetry that the structure's symmetry forbids. Where it makes a site's atoms differ, the largest is given. Vzz runs from −5.13 to −4.90 at Yb and from +0.68 to +0.70 at S4. An NQR line leaves out the hyperfine field of that order, which would split it.", "Where the asymmetry is near 1, Vzz's sign and axis say little.", "The remaining notes are on the crystal's structure and ground state.", "The magnetic order is undecided, since the lowest states are too close to rank with confidence.", "r²SCAN puts ytterbium's filled 4f states too high, which often closes a gap. In that functional the crystal's electrons nearly fill whole bands, so the real one may well be a semiconductor.", "Spin–orbit coupling takes the ground state's density of states at the Fermi level from 0.39 to 1.88 per eV per atom. So large a change may come from a sharp peak, and is then unreliable."]}, "run_times": {"this_property": ["r²SCAN single point with electric field gradients, 2 runs (12 atoms, spin-polarised): 6.0 min (405 k-points) and 12 min (864 k-points) on 16 vCPUs (Intel Xeon)."]}}